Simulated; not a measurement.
{"formula": "NaB15", "space_group": "Imma", "property": "an insulator's gap by self-consistent GW, with excitons in the screening", "method": {"name": "QSGW with the vertex, starting from the crystal as relaxed in HSE06", "program": "VASP 6.6.1; our DFT code", "as_run": ["QSGW with the vertex, by VASP on top of our DFT code's G₀W₀, on the structure that HSE06 relaxed in our DFT code, without spin–orbit coupling or phonons. Starting from HSE06, the levels and orbitals are iterated in both G and the screening, first plainly and then with the attraction between electrons and holes in the screening."], "by_quantity": ["band gap, least direct gap: QSGW with the vertex"], "in_general": "Quasiparticle self-consistent GW, with a vertex that adds the attraction between electrons and holes to its screening, and so removes most of plain QSGW's excess. A like method missed measured gaps by 0.3 eV on average over 101 crystals (Großmann and colleagues, 2025). Spin–orbit coupling and phonons, which both narrow gaps, are left out. Our DFT code calculates the first step and VASP the further cycles. Our own scripts extrapolate the first step in plane waves and k-points, add the cycles' change, corrected for their coarse mesh, and interpolate onto denser bands.", "caveats": ["The vertex's step is from 8 k-points, with 52 filled bands and 24 empty ones. The numerical error is about ±0.13 eV, its largest part from the vertex's bands and cycles."]}, "notes": ["The attraction between electrons and holes makes the electrons screen more strongly, and that is what narrows the gap."], "structure": {"cell": {"a": 5.828, "b": 10.246, "c": 8.39}, "sites": [["Na", "4e", 0, 0.25, 0.1615], ["B", "4e", 0, 0.25, 0.7546], ["B", "8h", 0, 0.1017, 0.6518], ["B", "8h", 0, 0.145, 0.8954], ["B", "8h", 0, 0.1648, 0.453], ["B", "16j", 0.1602, 0.0473, 0.3344], ["B", "16j", 0.247, 0.0813, 0.5361]], "relaxed_in": "HSE06", "starting_structure": "a calculated one from the Materials Project"}, "values": {"band_gap_by_QSGW_with_the_vertex_in_eV": 0.9, "least_direct_gap_by_QSGW_with_the_vertex_in_eV": 0.9}, "notes_on_the_results": {"notes": ["QSGW with the vertex, by VASP on top of our DFT code's G₀W₀, on the structure that HSE06 relaxed in our DFT code, without spin–orbit coupling or phonons. Starting from HSE06, the levels and orbitals are iterated in both G and the screening, first plainly and then with the attraction between electrons and holes in the screening.", "Band gap by QSGW with the vertex: 0.90 eV, direct, at the zone-boundary point k = (0, 1, 0). Here k is in the reciprocal axes of the conventional cell.", "Between the two edge states HSE06 gives a gap of 0.49 eV, one step of GW from it gives 0.87, QSGW gives 1.00 and QSGW with the vertex gives 0.90."], "on_the_method": {"uncertainty_of_the_calculation": {"band gap": "0.13 eV"}}}, "run_times": {"this_calculation": ["Our DFT code, G₀W₀@HSE06 quasiparticle energies with their ground state, 2 runs (32 atoms, 623 bands, 100 eV screening cutoff): 52 s (4 k-points) and 87 s (2×2×2 k-mesh) on 4 vCPUs (Intel Xeon).", "Our DFT code, G₀W₀@HSE06 quasiparticle energies with their ground state, 4 runs (32 atoms): from 36 s (4 k-points, 1,259 bands, 165 eV screening cutoff) to 87 s (4 k-points, 666 bands, 105 eV screening cutoff) on 16 vCPUs, summing to 4.3 min.", "Our DFT code, r²SCAN single point with band energies (32 atoms, 192 k-points, bands at 3 k-points): 6 s on 16 vCPUs (AMD EPYC)."]}}